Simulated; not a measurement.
{"title": "A matched pair for the selective deposition of Ru: Ru(cymene)(chd), with no inhibitor, on Ru(0001) and on Al₂O₃", "precursor": "Ru(cymene)(chd) [(1,3-cyclohexadiene)(p-cymene)ruthenium]", "co-reactant": "H₂ [hydrogen]", "series": ["Selective deposition: each precursor, with no inhibitor, on two surfaces. The first is bare Ru(0001), and the second is amorphous Al₂O₃ with 7.2 OH per nm²", "Selective deposition: Ru(cymene)(chd) [(1,3-cyclohexadiene)(p-cymene)ruthenium], with no inhibitor, on two surfaces. The first is bare Ru(0001), and the second is each member in turn"], "method": "Plane-wave PAW DFT, on periodic slabs. Learned potentials quenched any glass and proposed the poses and paths, and r²SCAN+rVV10 refined the lowest, so it gives the structures, bond lengths and charges. The other functionals' energies are single points on those structures, with hybrids only where the slab has a gap. A lower pose or path may exist, and only a few sorts of first reaction were searched.", "known_errors": "Such calculations failed our test of whether they predict a measured selectivity. A kinetic rule, which we fixed beforehand, turned their energies into a call of growth on one surface, on the other, or with no selectivity. It was right for 22 of 50 published cases (44%), where always saying “no selectivity” is right for 25. Of the 25 selective cases it got 6 and had 3 backwards, and it called 9 of the other 25 selective. Where all the functionals agreed it was right for 19 of 38. On 24 further cases it got 11, as does that same guess. This tests the slabs, the energies and that rule together, and says nothing of any one energy's accuracy. The simpler comparisons of rates that are given here weren't tested themselves, and neither they nor the methods' agreement should be read as a forecast of whether or where a film grows. Each surface is one small, ideal patch, which is taken to stay as it is. A rate is that of the most reactive site that was found, however scarce, so a face with few such sites can seem as reactive as one with many. Steps, grain boundaries, dirt, later reactions, the precursor's decomposition in the gas and the growth of nuclei are left out, so a ratio of first steps' rates isn't a film's selectivity. This method's transition states missed our check against measurements: r²SCAN+rVV10 put 18 of 19, mostly of small molecules on silicon and metals, lower against the gas than experiments do, and was off by 0.38 eV on average (76% of their mean size, or 3.7 decades in a rate at 250 °C), and rev-vdW-DF2 by 0.30 eV (59%). A second check judged r²SCAN+rVV10's mean errors by pass marks that we fixed beforehand. Its measurements are mostly of small molecules, and its desorptions mostly of weakly bound ones, near 200 K. The 55 free-energy barriers to desorption from metals were 22% off, mostly too high, which passes, but is no better than guessing one value for all (rev-vdW-DF2 was 30% off, mostly too low, and misses). Without Au and Ag r²SCAN+rVV10's error is 32%, which would miss. The 31 on bare oxides and graphite were 18% off, which passes (rev-vdW-DF2 was 29% off, and misses). The 20 prefactors of desorption were 1.5 decades off, mostly too high, which only just passes, but is no better than guessing one value for all. The 16 free-energy barriers to a first reaction on metals were 26% off, mostly too low, which misses (rev-vdW-DF2 was 26% off, mostly too low, and misses). The 14 free-energy barriers to a layer's decomposition on metals were 51% off, mostly too high, which misses, and is no better than guessing one value for all (rev-vdW-DF2 was 50% off, and misses). The worst was four times too high, in a perfect layer that left its fragments no free site, and 3 more layers gave no value. The 10 chances that a precursor reacts at a collision were 4.2 decades off, too high in 8, which misses, and is no better than guessing one value for all (rev-vdW-DF2 was 4.0 decades off, too high in 8, and misses). About half of those references are our estimates from the dose that saturates a face, whereas the calculation is for its best site. The 12 chances that H₂ or CH₄ reacts at a collision with a metal were 1.6 decades off, too high in 12, which passes (rev-vdW-DF2 was 1.0 decades off, too high in 10, and passes). The 43 full layers' densities were 27% off, which misses. On metals the outcome was right for 42 of 43 molecules that react on heating, and 18 of 27 that leave whole, which misses. Another 5 of its slowest cases hadn't ended. No rate was checked for a precursor of Mo, Ru or Hf, on a native oxide, or for any precursor on a layer. The Al₂O₃ slab isn't in its lowest form. The values here count from the slab as it was prepared, unless they say otherwise.", "definitions": "Energies are electronic ones, in eV, with no zero-point term. A binding energy, a top and a reaction energy count from the surface and the molecule apart, and are negative where they lie lower. A reaction's top is its highest saddle, or what stands in for one, and its products may lie higher still. Its barrier is that top above the whole molecule's bound state, as it's given. No barrier was searched between that state and the gas or a path's start, so the desorption barrier is taken as the binding's size. A reaction's values are those of the site where its path was followed, and its product may lie lower at another. A table of the fastest reaction's rates takes each method's own fastest at each temperature. A star marks what is bound to the surface, and ·H a molecule or ligand that has taken up a hydrogen.", "rates": {"about": "Rates are by transition-state theory, from each named method's energies on r²SCAN+rVV10's structures, with a value for each temperature. The spread is the range of the methods' logarithms. rev-vdW-DF2 and optB88-vdW are close kin, so their agreement shows little. Gases are ideal, with their translation, rigid rotation, symmetry number and spin. Calculated vibrations are r²SCAN+rVV10's harmonic ones, of the whole molecule and of the surface's light atoms that it engages. A small imaginary one counts as real, and any under 50 cm⁻¹ is raised to that. Estimated vibrations come from a rule of ours, which turns a gas's rigid motions into soft vibrations and is fitted to calculated ones, so their prefactors are only typical ones. On 919 calculated states, most of them outside that fit, it misses the free energy's thermal part by 12% on average (about 13-fold in a rate at 280 °C), and by far more with bulky ligands, so it's shifted to match a like calculated state where there is one. Every site is taken to cover 0.2 nm², to match the calculated one, to ignore its neighbours and to trap each molecule that strikes it while it's empty. Desorption follows from that by detailed balance. “At once” marks a constant over kT/h, about 10¹³ s⁻¹, where this theory fails and no spread is given. A reaction's rate is how fast an unreacted site is converted for good, if that were its only reaction. A product can fall back until its by-product leaves, or until a further step uses it up, which is assumed to take a second. Only the time that a site spends unreacted is counted, so a rate can exceed that step's. An H atom that splits off an arriving molecule on a metal is assumed not to return. The rate includes the wait for a molecule, so it can't exceed the collisions, and methods that all reach that limit may still differ on the barrier. Tunnelling, other conformers and a weakly bound molecule's free gliding are left out, so the spread isn't the whole error. These are single steps on an ideal face, and not rates of growth.", "celsius": [150, 250, 350], "pressures_Pa": {"precursor": 10, "co-reactant": 100}}, "surfaces": {"Ru(0001)": {"is": "bare Ru(0001)", "work_function_eV": {"r²SCAN+rVV10": 5.15}}, "Al₂O₃": {"is": "amorphous Al₂O₃ with 7.2 OH per nm²", "note": "This is one patch of 1.1 nm² of one glass, whose sites differ from each other and from other patches'.", "slab's_band_edges_from_the_vacuum_eV": {"r²SCAN+rVV10": {"highest_filled": -6.72, "lowest_empty": -2.14}, "HSE06-D3(BJ)": {"highest_filled": -7.6, "lowest_empty": -1.92}}}}, "precursor_on_the_clean_surfaces": {"Al₂O₃": {"cell": "1.11 nm², 111 atoms before the gas, 1×1 k-points and 540 eV", "doubts": ["Some of these results are doubtful; see the notes after them."], "whole_molecule": {"held_by": "no bond or hydrogen bond, going by distances", "shortest_distances_Å": {"its Ru to the face's H": 2.78}, "bader_charge_of_the_bound_molecule_e": 0.02, "binding_energy_eV": {"r²SCAN+rVV10": -1.28, "rev-vdW-DF2": -1.09, "optB88-vdW": -1.49, "HSE06-D3(BJ)": -1.41, "ωB97M-V": -1.41, "spread": "0.40 eV (31%)"}, "vibrations": "calculated", "desorption": {"log10_prefactor_per_second_at_250_C": 18.5, "log10_rate_constant_per_second": {"r²SCAN+rVV10": [4.6, 7.3, 9.1], "rev-vdW-DF2": [7.0, 9.2, 10.7], "optB88-vdW": [2.2, 5.3, 7.4], "HSE06-D3(BJ)": [3.0, 6.0, 8.0], "ωB97M-V": [3.1, 6.1, 8.1], "spread": [4.8, 3.9, 3.3]}}}, "fastest_reaction_by_r²SCAN+rVV10_at_250_C": {"equation": "O–H* + Ru(cymene)(chd) → O–Ru(cymene)(chd·H)*", "doubts": ["Some of these results are doubtful; see the notes after them."], "sort": "addition of the face's O–H to its chd ligand and its Ru", "lengths_at_its_top_Å": {"O–H, parting": 2.54, "H–C, forming": 1.1, "Ru–O, forming": 3.08}, "bader_charge_of_the_gas's_atoms_at_its_end_e": 0.73, "vibrations": "calculated", "log10_prefactor_per_second_at_250_C": 11.5, "notes_on_the_results": {"doubts": ["By r²SCAN+rVV10 at 250 °C its product mostly falls back, so its rate rests on the assumed further step, and would be higher if that is quicker.", "Its saddle is very loose, or another motion's.", "On its path the molecule comes near its periodic image, so the values include that contact."]}}, "other_reactions": [{"equation": "O–H* + Ru(cymene)(chd) → O–Ru(chd)(cymene·H)*", "no_result": "DFT followed it, but its top, its product or its rate was unsound, so its values are left out. As calculated it wasn't clearly faster than those that are given, though it might be."}, {"equation": "Ru(cymene)(chd) → Ru(cymene)* + chd", "doubts": ["Some of these results are doubtful; see the notes after them."], "r²SCAN+rVV10": {"reaction_energy_with_the_by_product_in_the_gas_eV": 2.31}, "notes_on_the_results": {"doubts": ["Its saddle is very loose, or another motion's.", "On its path the molecule comes near its periodic image, so the values include that contact."]}}], "notes_on_the_results": {"doubts": ["One of the face's protons moved to, or well towards, another atom under the bound molecule. The binding includes that, and no barrier to it was searched for.", "D3's coefficients for Ru switch near these structures, by a step of about 0.14 eV for each such atom, so HSE06-D3(BJ)'s values are less sure."]}}}, "co_reactant_on_the_clean_surface": {"Ru(0001)": {"cell": "1.01 nm², 64 atoms before the gas, 3×3 k-points and 510 eV", "doubts": ["Some of these results are doubtful; see the notes after them."], "whole_molecule": {"held_by": "2 bonds between its H and the face's Ru", "shortest_distances_Å": {"its H to the face's Ru": 1.7}, "its_most_stretched_bond": "H–H, by 28%", "bader_charge_of_the_bound_molecule_e": -0.07, "binding_energy_eV": {"r²SCAN+rVV10": -0.68, "rev-vdW-DF2": -0.51, "optB88-vdW": -0.43, "spread": "0.25 eV (37%)"}, "vibrations": "calculated", "desorption": {"log10_prefactor_per_second_at_250_C": 14.7, "log10_rate_constant_per_second": {"r²SCAN+rVV10": [7.1, 8.5, 9.5], "rev-vdW-DF2": [9.1, 10.2, 10.9], "optB88-vdW": [10.1, 11.0, 11.6], "spread": [3.0, 2.5, 2.1]}}}, "fastest_reaction_by_r²SCAN+rVV10_at_250_C": {"equation": "H₂ → H* + H*", "doubts": ["Some of these results are doubtful; see the notes after them."], "sort": "scission of its H–H bond", "lengths_at_its_top_Å": {"H–H, parting": 1.17}, "bader_charge_of_the_gas's_atoms_at_its_end_e": -0.56, "barrier_eV": {"r²SCAN+rVV10": 0.02, "rev-vdW-DF2": 0.03, "optB88-vdW": 0.04, "spread": "0.02 eV"}, "top_eV": {"r²SCAN+rVV10": -0.66, "rev-vdW-DF2": -0.48, "optB88-vdW": -0.38, "spread": "0.28 eV (42%)"}, "reaction_energy_eV": {"r²SCAN+rVV10": -1.38, "rev-vdW-DF2": -1.17, "optB88-vdW": -1.04, "spread": "0.34 eV (25%)"}, "vibrations": "calculated", "notes_on_the_results": {"doubts": ["By r²SCAN+rVV10 at 250 °C its H could return within a second, so its rate holds only if that H is carried off."]}}, "log10_rate_of_the_fastest_reaction_per_site_per_second": {"r²SCAN+rVV10": [6.3, 6.2, 6.2], "rev-vdW-DF2": [6.3, 6.2, 6.2], "optB88-vdW": [6.3, 6.2, 6.2], "spread": [0.0, 0.0, 0.0]}, "notes_on_the_results": {"doubts": ["The bound molecule has a bond far longer than in the gas (H–H, by 28%), so it's only loosely called whole."]}}}, "comparison": {"about": "These are calculated steps on ideal slabs, and no forecast of whether or where a film grows, even where the methods agree. A rule that we built on such steps called 22 of 50 published cases of selective deposition rightly (44%), where always saying “no selectivity” gets 25. What follows comes from the same states as the rates above. The precursor's uptake is how often an empty site gains it for at least a second. Where the bound molecule stays that long, every collision is assumed to count, less any that a calculated saddle before that state turns back. Otherwise it's the collisions times the chance of its likeliest reaction that leaves its central atom there. It has a range where a product can fall back or carry that atom off, or where the whole molecule, if it ignored its neighbours, would fill most sites but leaves within a second, as the further step that uses that state up takes a second or no time. Where r²SCAN+rVV10 has a by-product leave within that second, its calculated exit is the further step, and gives no range.", "log10_of_the_precursor's_uptake_on_Ru(0001)_over_that_on_Al₂O₃": {"r²SCAN+rVV10": ["5.4 to 15.0", "5.7 to 16.0", "5.9 to 16.6"], "rev-vdW-DF2": ["7.5 to 17.2", "7.4 to 17.7", "7.3 to 18.1"], "optB88-vdW": ["0.0 to 11.4", "2.7 to 13.0", "3.4 to 14.2"], "spread": [7.5, 4.7, 3.9]}, "at_250_C": "By r²SCAN+rVV10, on Ru(0001) the precursor binds by 3.4 eV and stays, and is assumed to be taken up at every collision, which is an upper limit, as any barrier on its way in is left out. On Ru(0001) its bound state already has a bond far longer than in the gas, and so is partly reacted. On Al₂O₃ the precursor is taken up by reacting (O–H* + Ru(cymene)(chd) → O–Ru(cymene)(chd·H)*), at under 10^-10 s⁻¹, or at about 10^-2 s⁻¹ if that product, which can fall back, is used up at once. On Al₂O₃ that reaction may have an easier way than the one that is given, so the rate may be too low. Its calculated uptake is at least tenfold faster on Ru(0001) by all 3 methods."}}